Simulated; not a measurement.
{"formula": "Tb2Ti2O5S2", "space_group": "I4/mmm", "property": "Bader charges", "method": {"name": "r²SCAN, with Bader's analysis of the density", "program": "our DFT code", "known_error": "In our tests on ten compounds of lanthanides with 4f in the core, our DFT code's charge on the lanthanide was 0.03 to 0.08 e higher than VASP's, and no other element's differed by more."}, "notes": ["Sites are numbered by element in the order of the structure's list, and are given only where an element's atoms differ by 0.05 e or more.", "A Bader charge is not an oxidation state: in a salt it's usually smaller, and in an alloy it also counts how the atoms share the space.", "Our own script averages the atoms' charges, and gives any maximum of the density on a bond between two like atoms of a non-metal or metalloid to those atoms.", "The remaining notes are on the crystal's structure and ground state.", "Tb is calculated as trivalent, with its 4f electrons held in the core, so their moment and levels are left out. Its PAW file is pslibrary's, regenerated with an added f projector that was set by agreement with VASP.", "Tb's filled 4f level can really lie above the anions' bands, and narrow the gap greatly."], "values": {"mean_charges_e": {"Tb": 2.06, "Ti": 2.33, "O": -1.24, "S": -1.29}, "charges_of_unlike_sites_e": {"O1": -1.09, "O2": -1.28}, "mean_basin_volumes_Å3": {"Tb": 13.9, "Ti": 7.3, "O": 14.4, "S": 23.3}}, "structure": {"cell": {"a": 3.778, "c": 22.951}, "sites": [["Tb", "4e", 0, 0, 0.3339], ["Ti", "4e", 0, 0, 0.0783], ["O", "2a", 0, 0, 0], ["O", "8g", 0, 0.5, 0.099], ["S", "4e", 0, 0, 0.2046]], "relaxed_in": "r²SCAN", "starting_structure": "a measured one from the Crystallography Open Database"}, "ground_state": {"method": "r²SCAN", "program": "our DFT code", "energy_above_hull_meV_per_atom": 0, "magnetic_order_without_4f_moments": "none"}, "notes_on_the_results": {"notes": ["The remaining notes are on the crystal's structure and ground state.", "At its size, the gap in r²SCAN is typically 20 to 40% too narrow, by our tests, and can be under half the real one."]}, "run_times": {"this_property": ["Our DFT code, r²SCAN single point with Bader charges (11 atoms, 256 k-points): 13 s on 4 vCPUs (AMD EPYC)."]}}